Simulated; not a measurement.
{"formula": "KOsH2Cl8", "space_group": "P-1", "property": "orbital make-up of the electronic states", "method": {"name": "r²SCAN+rVV10, with Löwdin's projections of the states", "program": "our DFT code", "known_error": "In our tests on 61 crystals, our DFT code and VASP agreed within 0.05 eV on a centre and 1 point on a share nine times in ten, but another choice of orbitals often changes a share by 10 to 60% of itself, and typically moves a centre by 0.1 eV, or by 0.3 for an early metal's d and 0.7 for a metal's p."}, "notes": ["Our DFT code projects the states on free atoms' orbitals, made orthogonal by Löwdin's method, and our own script averages over energy, so counts and shares are approximate.", "A shell's centre is the mean energy of the middle 80% of its filled states, over all its element's atoms, and its marks are the means around their 10% and 90% points. Its count includes its share of the bonds, so a formally empty shell has one too.", "Energies are from the valence-band top, and states are counted down to −12 eV, or −17 for K 3p and Cl 3p. A shell may have gaps between its marks, so its centre is a mean and needn't be a level. Weight in a distant band can pull a mark far out, and the centre too.", "The shares of the highest filled and the lowest empty state are means over any states that are degenerate with them. Those within 0.3 eV can differ, since a flatter band nearby can outweigh that state.", "The rest of the states lies in shells that aren't named, such as most elements' outer s, or in no orbital, as between the atoms. Most metals' empty p shells aren't projected on, so their neighbours' counts and shares take in part of that weight.", "These states are calculated without spin–orbit coupling, which would split Os 5d.", "The remaining notes are on the crystal's structure and ground state.", "Without a U, the gap in r²SCAN+rVV10 of a compound with moments on an open d shell can be several times too narrow.", "With spin–orbit coupling a gap in r²SCAN+rVV10 is usually too narrow, so it needn't be nearer the real one than the gap without.", "The magnetic orders were compared without spin–orbit coupling, which is strong on Os, and can change which is lowest.", "r²SCAN+rVV10 can choose the wrong magnetic order, or give one to a crystal that really has none."], "caution": "The crystal's structure or ground state is in some doubt; see the notes after the results.", "structure": {"cell": {"a": 6.13, "b": 7.307, "c": 6.286, "alpha": 86.89, "beta": 97.17, "gamma": 101.49}, "sites": [["K", "1a", 0, 0, 0], ["Os", "1e", 0.5, 0.5, 0], ["H", "2i", 0.3692, 0.8068, 0.6025], ["Cl", "2i", 0.2026, 0.8955, 0.5595], ["Cl", "2i", 0.1542, 0.4308, 0.8033], ["Cl", "2i", 0.4181, 0.7707, 0.1121], ["Cl", "2i", 0.3528, 0.3361, 0.2939]], "relaxed_in": "r²SCAN+rVV10", "starting_structure": "a calculated one from the Alexandria database"}, "values": {"filled_shells": {"K 3p": {"electrons_per_atom": 6.0, "centre_eV": -11.95, "lower_mark_eV": -12.0, "upper_mark_eV": -11.9}, "Os 5d": {"electrons_per_atom": 5.7, "centre_eV": -3.63, "lower_mark_eV": -4.9, "upper_mark_eV": -0.2}, "H 1s": {"electrons_per_atom": 0.4, "centre_eV": -5.41, "lower_mark_eV": -5.9, "upper_mark_eV": -4.6}, "Cl 3p": {"electrons_per_atom": 5.3, "centre_eV": -2.09, "lower_mark_eV": -4.9, "upper_mark_eV": -0.6}}, "shares_within_0.3_eV_of_the_valence_band_top_percent": {"Cl 3p": 65, "Os 5d": 33, "the rest": 1}, "shares_within_0.3_eV_of_the_conduction_band_bottom_percent": {"Os 5d": 62, "Cl 3p": 36, "the rest": 2}, "shares_of_the_highest_filled_state_percent": {"Cl 3p": 69, "Os 5d": 30, "the rest": 1}, "shares_of_the_lowest_empty_state_percent": {"Os 5d": 63, "Cl 3p": 35, "H 1s": 1, "the rest": 2}}, "ground_state": {"method": "r²SCAN+rVV10", "program": "our DFT code", "energy_above_hull_meV_per_atom": 12, "magnetic_order": "antiferromagnetic"}, "notes_on_the_results": {"notes": ["The highest energy at which K 3p holds most of the states is −11.91 eV, and the next band begins 5.95 eV above that.", "The remaining notes are on the crystal's structure and ground state.", "The crystal's relaxation moved far from the starting structure.", "The crystal's strongest bonds, judged by their lengths, formed layers before its relaxation, and now form a three-dimensional network."]}, "run_times": {"this_property": ["Our DFT code, r²SCAN+rVV10 single point with density of states (24 atoms, 48 k-points, 448-point k-mesh for the density of states, spin-polarised): 2.1 min on 16 vCPUs (Intel Xeon)."]}}